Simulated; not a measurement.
{"formula": "RhPt2", "space_group": "Immm", "property": "magnetic moments under pressure", "method": {"name": "r²SCAN, from cells of slightly less and more volume with the shape and atoms relaxed, at 0 K", "program": "dft", "known_error": "In our tests of r²SCAN on three strongly magnetic metals, the net moment's fall with pressure was within 12% of the measured one in two of them, but three times too small in YFe₂, and in 29 crystals whose d ln m/d ln V was 1 or more, another meta-GGA found no magnetic order in half, and typically differed by a factor of two in the rest."}, "notes": ["The values leave out spin–orbit coupling.", "The remaining notes are on the crystal's structure and ground state.", "The magnetic orders were compared without spin–orbit coupling, which is strong on Rh, and can change which is lowest.", "r²SCAN can give a metal moments that are too large, or that the real one lacks, and can choose the wrong order."], "values": {"log_moment_slope_with_log_volume": 3.53, "hydrostatic_bulk_modulus_GPa": 247}, "structure": {"cell": {"a": 2.757, "b": 3.919, "c": 8.287}, "sites": [["Rh", "2a", 0, 0, 0], ["Pt", "4i", 0, 0, 0.3351]], "relaxed_in": "r²SCAN", "starting_structure": "a calculated one from the Alexandria database"}, "ground_state": {"method": "r²SCAN", "program": "dft", "energy_above_hull_meV_per_atom": 0, "magnetic_order": "ferromagnetic"}, "notes_on_the_results": {"notes": ["With 2% less and more volume (steps of 0.02 in ln V), and the shape and atoms relaxed, in the same magnetic order, the pressure changes by +5.18 and −4.70 GPa, which is a bulk modulus of 247 GPa. Each 1% of volume changes a by 0.32%, b by 0.36% and c by 0.32%.", "The integral of the spin density's size, which is 0.73 μB per atom, changes by −7.85% when squeezed and by +6.25% when stretched, so d ln m/d ln V is 3.53. The net moment changes by −0.154 and +0.121 μB per formula unit."]}, "run_times": {"this_property": ["r²SCAN relaxation in a fixed cell, 8 runs (3 atoms, 4,608 k-points, spin-polarised): from 14 s (1 step) to 21 s (2 steps) on 16 vCPUs (AMD EPYC), summing to 2.2 min."]}}